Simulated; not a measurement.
{"material": "amorphous Ta₂O₅", "defect": "V in place of Ta", "method": "These results are calculated by density functional theory, in the hybrid HSE06 unless a key names another functional. The film is modelled by 6 periodic cells, with no surface, which were chosen from 8 for a low energy and a wide gap. First the learned potential PET-MAD-S 1.6 quenched them from the melt at about 70 K/ps, with springs to keep hot anions from pairing. r²SCAN then aged each by keeping whichever of over 100 local disturbances lowered it, and r²SCAN+rVV10 relaxed it to zero stress. Plain r²SCAN then relaxed its atoms once more. Each site is a random Ta atom of a cell. The film only relaxes about the defect, and isn't melted or annealed with it, so an impurity that was there during growth may be bonded otherwise. Our plane-wave PAW DFT code relaxed each charge at fixed volume and spin, first in r²SCAN (500 eV) from distorted starts and from the neighbouring charges' structures, and then in HSE06 (450 eV) from the best of those, at Γ. Spin–orbit coupling and zero-point motion are left out. Charged cells have Kumagai and Oba's correction, and vertical levels that of Gake et al., both in our own code, with the film's dielectric constants from perturbation theory in r²SCAN, at Γ in one to three of its cells.", "known_error": "In our tests, mostly on vacancies, H and main-group guests in oxides and nitrides, a site's thermodynamic level in HSE06 moved by 0.05 eV in VASP at the same structures (root mean square), by 0.2 in a cell four times as large, and by 0.2 with 60% more starts, which moved a mean of six sites by 0.1. Most hardly moved, and a few by 1 eV or more. Those starts moved HSE06's vertical levels by 0.4 eV, and formation energies in both HSE06 and r²SCAN by 0.2, apart from two sites in Si₃N₄. Where we compared them, HSE06's gaps of such cells lay from about 1.5 eV under measured ones (SiO₂ and AlN) to about 1 over (Nb₂O₅), so whether a level near an edge is in a real film's gap isn't settled.", "check_against_measurements": "In HSE06, eleven vertical levels in amorphous oxides were 0.9 eV from measured absorption, photoemission and detrapping energies (root mean square), which misses our bar of 0.6, though an absorption also has the attraction that these leave out. The error in a change was 1.2 eV, against 2.1 for predicting none. HSE06's thermodynamic levels in two silicate glasses failed against redox potentials in melts: under 80% of pairs were in order, and changes were worse than predicting none. A melt compensates each charge and these cells don't, and the errors follow the defect's charge, by about 1 eV for each unit.", "definitions": "A level is the Fermi level at which two relaxed charges are equal in energy, whatever barrier lies between them. A vertical level keeps the atoms of its first charge, and has no attraction between electron and hole. Each method's edges are its own highest filled and lowest empty levels of the same cell with nothing added. They can be tail states, and they and the film's own traps can lie on the miscoordinated atoms that a fast quench leaves. U is the level at which a charge gains an electron less that at which it loses one. It is given only at sites where every carrier is on or beside the defect, and the spin on the V changes in both steps with no bond between anions made or broken, so its mean needn't be the difference of the mean levels. A carrier counts as spread if under about half of it lies in a sphere of 15 atoms' volume. So small a cell can't hold a shallow, hydrogen-like state. A state with no unpaired electron is spin-restricted. Each method has its own state of each charge, which is the lowest that it found, except that one with a spread carrier has to be 0.7 eV lower to count, and one with a carrier trapped elsewhere 0.5 eV. Charges that weren't tried can be lower, as the film itself can trap further carriers. A bond is any contact within 0.45 Å of the covalent radii's sum that no third atom bridges at over 80°. Formation energies have the Fermi level at the method's own valence edge, and exchange atoms with bcc V and bcc Ta. They leave out what the glass itself gained, where undoing the defect shows a gain. If the V held all the change, its formal valence would be the charge plus 5. An atom's spin or share is that in its Voronoi cell.", "charges_tried": ["+1", "0", "−1", "−2", "−3"], "site": "3 of 6", "place_angstrom": [5.12, -0.74, 9.55], "bonds_of_the_Ta_that_was_there_in_r2scan": "O at 1.85, O at 1.89, O at 1.93, O at 2.08, O at 2.09, O at 2.16 Å", "the_host_cells_atoms_by_number_of_bonds_in_r2scan": {"O": {"2": 53, "3": 22}, "Ta": {"5": 11, "6": 16, "7": 3}}, "structure_before_relaxing_made_from_the_r2scan_host": {"lattice_angstrom": [[11.624, -0.407, 0.183], [-0.397, 11.579, -0.076], [0.184, -0.077, 10.814]], "positions_angstrom": {"O1": [2.91, 5.74, 5.23], "O2": [9.47, 3.87, 9.41], "O3": [9.46, 6.57, 5.04], "O4": [4.05, 11.35, 11.11], "O5": [1.87, 8.79, 4.01], "O6": [4.8, 4.68, 3.79], "O7": [8.58, 9.22, 6.25], "O8": [9.9, 10.97, 2.96], "O9": [0.18, 5.49, 5.6], "O10": [2.19, 9.93, 1.69], "O11": [-0.23, 8.32, 6.18], "O12": [9.39, 3.57, 1.46], "O13": [-0.16, 4.14, 3.32], "O14": [2.23, 11.22, 5.72], "O15": [3.24, 1.93, 1.43], "O16": [4.48, 6.99, 6.96], "O17": [4.44, 8.81, 9.88], "O18": [5.48, 8.97, 5.09], "O19": [1.56, 3.87, 1.14], "O20": [4.92, 6.21, 9.63], "O21": [5.24, 0.93, 8.6], "O22": [9.74, 9.31, 0.92], "O23": [8.48, 1.84, 3.33], "O24": [10.16, 2.31, 7.24], "O25": [7.59, 8.34, 3.46], "O26": [4.18, 1.59, 3.75], "O27": [10.09, -0.37, 7.92], "O28": [4.41, 3.44, 9.27], "O29": [1.49, 6.33, 2.96], "O30": [11.2, 1.51, 1.53], "O31": [-0.09, 6.08, 8.19], "O32": [5.13, 4.33, 6.66], "O33": [-0.27, 8.4, 2.58], "O34": [5.94, 2.55, 2.35], "O35": [7.23, 10.84, 2.43], "O36": [6.73, 3.68, 8.77], "O37": [1.76, 13.21, -1.05], "O38": [2.32, 7.27, 9.05], "O39": [6.88, 7.98, 7.79], "O40": [6.9, 8.16, 10.64], "O41": [7.65, 4.67, 3.51], "O42": [7.25, 4.02, 0.59], "O43": [9.58, 0.05, 10.85], "O44": [4.47, 10.83, 3.06], "O45": [11.07, 4.9, 0.4], "O46": [9.02, 6.4, 2.07], "O47": [0.69, 7.58, 11.17], "O48": [9.08, 4.74, 6.98], "O49": [2.39, 8.75, 6.8], "O50": [6.99, 10.84, 4.9], "O51": [8.37, 1.56, 9.04], "O52": [4.29, 4.05, 0.85], "O53": [3.9, 2.04, 6.41], "O54": [9.53, 7.35, 7.84], "O55": [-0.35, 10.74, 5.89], "O56": [5.95, 5.96, 11.87], "O57": [0.88, 0.93, 7.91], "O58": [3.18, -1.08, 8.9], "O59": [7.08, 11.04, 7.51], "O60": [3.07, 7.34, 1.13], "O61": [5.25, 8.53, 2.11], "O62": [0.72, -0.31, 0.19], "O63": [7.61, 5.75, 9.79], "O64": [0.04, 9.92, 8.49], "O65": [0.96, 2.04, 5.49], "O66": [4.92, 9.73, 7.63], "O67": [6.52, 6.42, 5.03], "O68": [2.02, 0.41, 3.39], "O69": [6.92, -0.78, 10.13], "O70": [1.96, 4.55, 9.61], "O71": [7.03, 2.34, 6.74], "O72": [9.84, 0.5, 5.37], "O73": [8.9, 9.35, 9.11], "O74": [9.72, 6.78, 10.38], "O75": [2.49, 3.43, 3.85], "Ta76": [10.29, 7.63, 1.27], "Ta77": [10.3, 11.22, 1.13], "Ta78": [0.98, 6.12, 9.67], "Ta79": [8.75, 0.09, 3.91], "Ta80": [5.81, 4.73, 10.26], "Ta81": [4.82, 5.68, 5.52], "Ta82": [10.14, 9.24, 7.38], "Ta83": [10.43, 6.03, 6.7], "Ta84": [1.26, 9.54, 5.57], "Ta85": [11.37, 3.35, 1.74], "Ta86": [1.44, 5.05, 4.26], "Ta87": [9.15, 4.9, 10.83], "Ta88": [5.32, 2.56, 7.62], "Ta89": [1.64, 8.18, 2.1], "Ta90": [2.95, 3.08, 10.59], "Ta91": [7.98, 7.63, 9.27], "Ta92": [4.91, 7.6, 0.51], "Ta93": [6.03, 9.7, 3.36], "Ta94": [8.53, -0.27, 9.2], "Ta95": [7.65, 3.27, 2.39], "Ta96": [1.54, -0.26, 9.19], "Ta97": [6.67, 9.5, 6.53], "Ta98": [4.18, 3.25, 2.73], "Ta99": [2.67, 1.37, 5.02], "Ta100": [3.47, 0.06, 2.2], "Ta101": [11.16, 0.83, 6.7], "Ta102": [8.04, 6.6, 3.88], "Ta103": [8.47, 3.08, 7.84], "Ta104": [3.69, 8.22, 8.07], "V105": [5.12, -0.74, 9.55]}}, "gap_in_hse06_ev": 4.79, "gap_in_r2scan_ev": 3.71, "levels": [{"charges": "+1/0", "above_valence_edge_in_hse06_ev": 0.87, "below_conduction_edge_in_hse06_ev": 3.92, "above_valence_edge_in_r2scan_ev": 0.23, "notes_on_hse06": ["Here the spin changes on the atoms beside the V, and hardly on the V itself."]}, {"charges": "0/−1", "above_valence_edge_in_hse06_ev": 2.48, "below_conduction_edge_in_hse06_ev": 2.31, "above_valence_edge_in_r2scan_ev": 2.2}, {"charges": "−1/−2", "above_valence_edge_in_hse06_ev": 3.51, "below_conduction_edge_in_hse06_ev": 1.29, "above_valence_edge_in_r2scan_ev": 3.04}, {"charges": "−2/−3", "above_valence_edge_in_hse06_ev": 4.74, "below_conduction_edge_in_hse06_ev": 0.06}], "vertical_levels": [{"from_charge": "+1", "to_charge": "0", "above_valence_edge_in_hse06_ev": 2.27, "below_conduction_edge_in_hse06_ev": 2.52}, {"from_charge": "0", "to_charge": "+1", "above_valence_edge_in_hse06_ev": -0.18, "below_conduction_edge_in_hse06_ev": 4.97, "notes_on_hse06": ["Here it lies within the valence band."]}, {"from_charge": "0", "to_charge": "−1", "above_valence_edge_in_hse06_ev": 3.71, "below_conduction_edge_in_hse06_ev": 1.08}, {"from_charge": "−1", "to_charge": "0", "above_valence_edge_in_hse06_ev": 1.4, "below_conduction_edge_in_hse06_ev": 3.39}, {"from_charge": "−1", "to_charge": "−2", "above_valence_edge_in_hse06_ev": 4.81, "below_conduction_edge_in_hse06_ev": -0.02, "notes_on_hse06": ["Here it lies within the conduction band."]}, {"from_charge": "−2", "to_charge": "−1", "above_valence_edge_in_hse06_ev": 2.27, "below_conduction_edge_in_hse06_ev": 2.52}, {"from_charge": "−3", "to_charge": "−2", "above_valence_edge_in_hse06_ev": 3.98, "below_conduction_edge_in_hse06_ev": 0.81}], "u_by_charge_in_hse06_ev": {"−1": 1.02, "−2": 1.23}, "states_in_hse06": [{"charge": "+1", "unpaired_electrons": 1, "carriers": "on or beside the defect", "lowest_of_the_charges_tried_at_fermi_levels": "below 0.87 eV", "formation_energy_in_r2scan_ev": 2.3, "correction_included_in_hse06_ev": -0.04, "bonds_of_the_added_V": "O at 1.65, O at 1.71, O at 1.73, O at 2.07, O at 2.14, O at 2.21 Å", "atoms_with_most_spin": [{"atom": "O17", "spin": 0.78, "from_the_added_atom_angstrom": 2.2, "bonds": "Ta at 2.13, Ta at 2.17, V at 2.21 Å"}, {"atom": "O66", "spin": 0.17, "from_the_added_atom_angstrom": 2.1, "bonds": "Ta at 1.97, Ta at 2.12, V at 2.14 Å"}], "other_minima": [{"uncorrected_energy_over_this_in_hse06_ev": -0.12, "unpaired_electrons": 1, "carriers": "some trapped elsewhere in the film"}, {"uncorrected_energy_over_this_in_hse06_ev": 0.35, "unpaired_electrons": 1}], "unpaired_electrons_tried_in_either_method": [1], "starts": {"HSE06": 4, "r²SCAN": 15}, "largest_force_ev_per_angstrom": 0.021, "relaxed_positions_of_atoms_that_moved_over_0.15_angstrom": {"O4": [4.05, 11.36, 10.94], "O66": [5.03, 9.65, 7.83], "O69": [6.74, -0.74, 9.99], "Ta104": [3.57, 8.34, 8.02]}}, {"charge": "0", "unpaired_electrons": 0, "lowest_of_the_charges_tried_at_fermi_levels": "above 0.87 eV and below 2.48 eV", "formation_energy_in_r2scan_ev": 2.53, "bonds_of_the_added_V": "O at 1.63, O at 1.70, O at 1.83, O at 2.04, O at 2.05, O at 2.27 Å", "unpaired_electrons_tried_in_either_method": [0], "starts": {"HSE06": 1, "r²SCAN": 7}, "largest_force_ev_per_angstrom": 0.03, "relaxed_positions_of_atoms_that_moved_over_0.15_angstrom": {"O43": [9.46, -0.04, 10.85], "O69": [6.76, -0.79, 9.97], "Ta104": [3.66, 8.37, 8.06]}}, {"charge": "−1", "unpaired_electrons": 1, "carriers": "on or beside the defect", "lowest_of_the_charges_tried_at_fermi_levels": "above 2.48 eV and below 3.51 eV", "formation_energy_in_r2scan_ev": 4.74, "correction_included_in_hse06_ev": 0.15, "bonds_of_the_added_V": "O at 1.66, O at 1.87, O at 1.95, O at 2.01, O at 2.04, O at 2.27 Å", "atoms_with_most_spin": [{"atom": "V105", "spin": 0.97}], "unpaired_electrons_tried_in_either_method": [1], "starts": {"HSE06": 1, "r²SCAN": 6}, "largest_force_ev_per_angstrom": 0.029}, {"charge": "−2", "unpaired_electrons": 2, "carriers": "on or beside the defect", "lowest_of_the_charges_tried_at_fermi_levels": "above 3.51 eV and below 4.74 eV", "formation_energy_in_r2scan_ev": 7.77, "correction_included_in_hse06_ev": 0.43, "bonds_of_the_added_V": "O at 1.90, O at 1.93, O at 1.98, O at 2.04, O at 2.11, O at 2.15 Å", "atoms_with_most_spin": [{"atom": "V105", "spin": 1.79}], "unpaired_electrons_tried_in_either_method": [0, 2], "starts": {"HSE06": 1, "r²SCAN": 9}, "largest_force_ev_per_angstrom": 0.033}, {"charge": "−3", "unpaired_electrons": 3, "carriers": "on or beside the defect", "lowest_of_the_charges_tried_at_fermi_levels": "above 4.74 eV", "correction_included_in_hse06_ev": 0.84, "bonds_of_the_added_V": "O at 1.99, O at 2.02, O at 2.02, O at 2.10, O at 2.16, O at 2.22 Å", "atoms_with_most_spin": [{"atom": "V105", "spin": 2.48}], "other_minima": [{"uncorrected_energy_over_this_in_hse06_ev": 0.19, "unpaired_electrons": 1, "carriers": "some trapped elsewhere in the film"}], "unpaired_electrons_tried_in_either_method": [1, 3], "starts": {"HSE06": 4, "r²SCAN": 11}, "largest_force_ev_per_angstrom": 0.025, "relaxed_positions_of_atoms_that_moved_over_0.15_angstrom": {"O58": [3.13, -1.23, 8.84], "Ta104": [3.66, 8.4, 8.09]}}]}